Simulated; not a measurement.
{"formula": "Gd4Al4O11", "space_group": "Pm", "property": "orbital make-up of the electronic states", "method": {"name": "r²SCAN, with Löwdin's projections of the states", "program": "our DFT code", "known_error": "In our tests on 61 crystals, our DFT code and VASP agreed within 0.05 eV on a centre and 1 point on a share nine times in ten, but another choice of orbitals often changes a share by 10 to 60% of itself, and typically moves a centre by 0.1 eV, or by 0.3 for an early metal's d and 0.7 for a metal's p."}, "notes": ["Our DFT code projects the states on free atoms' orbitals, made orthogonal by Löwdin's method, and our own script averages over energy, so counts and shares are approximate.", "A shell's centre is the mean energy of the middle 80% of its filled states, over all its element's atoms, and its marks are the means around their 10% and 90% points. Its count includes its share of the bonds, so a formally empty shell has one too.", "What a shell has below the lowest energy that is counted, as in the 2s bands of N, O and F, is left out, so its count can be short.", "r²SCAN puts Gd's filled 4f states about 3 eV too high, and its empty ones too low.", "Energies are from the valence-band top, and states are counted down to −12 eV. A shell may have gaps between its marks, so its centre is a mean and needn't be a level. Weight in a distant band can pull a mark far out, and the centre too.", "The shares of the highest filled and the lowest empty state are means over any states that are degenerate with them. Those within 0.3 eV can differ, since a flatter band nearby can outweigh that state.", "The rest of the states lies in shells that aren't named, such as most elements' outer s, or in no orbital, as between the atoms. Most metals' empty p shells aren't projected on, so their neighbours' counts and shares take in part of that weight.", "The d shell of Gd is wide enough to take in part of the neighbours' states, so its weight in the filled states can be too high.", "These states are calculated without spin–orbit coupling, which would split Gd 4f.", "The remaining notes are on the crystal's structure and ground state.", "The gap in r²SCAN is typically 20 to 30% too narrow, by our tests.", "r²SCAN can choose the wrong magnetic order, or give one to a crystal that really has none."], "values": {"filled_shells": {"Gd 5d": {"electrons_per_atom": 1.3, "centre_eV": -5.66, "lower_mark_eV": -8.2, "upper_mark_eV": -1.7}, "Gd 4f": {"electrons_per_atom": 7.1, "centre_eV": -5.68, "lower_mark_eV": -6.1, "upper_mark_eV": -5.1}, "Al 3p": {"electrons_per_atom": 0.8, "centre_eV": -6.45, "lower_mark_eV": -8.6, "upper_mark_eV": -1.1}, "O 2p": {"electrons_per_atom": 5.0, "centre_eV": -5.69, "lower_mark_eV": -8.2, "upper_mark_eV": -4.0}}, "shares_within_0.3_eV_of_the_valence_band_top_percent": {"Al 3p": 33, "Gd 5d": 23, "O 2p": 16, "Gd 4f": 7, "the rest": 21}, "shares_within_0.3_eV_of_the_conduction_band_bottom_percent": {"Gd 4f": 97, "Gd 5d": 2, "O 2p": 1, "the rest": 1}, "shares_of_the_highest_filled_state_percent": {"Al 3p": 40, "Gd 5d": 18, "O 2p": 16, "Gd 4f": 8, "the rest": 19}, "shares_of_the_lowest_empty_state_percent": {"Gd 4f": 95, "Gd 5d": 3, "O 2p": 1, "the rest": 1}}, "structure": {"cell": {"a": 5.243, "b": 7.415, "c": 5.298, "beta": 90.17}, "sites": [["Gd", "1a", 0, 0, 0], ["Gd", "1a", 0.4848, 0, 0.5013], ["Gd", "1b", 0.4994, 0.5, 0.5746], ["Gd", "1b", 0.9855, 0.5, 0.0781], ["Al", "2c", 0.4931, 0.2511, 0.0383], ["Al", "2c", 0.9919, 0.2515, 0.5392], ["O", "1a", 0.5633, 0, 0.0547], ["O", "1a", 0.9211, 0, 0.5516], ["O", "1b", 0.422, 0.5, 0.0233], ["O", "2c", 0.2094, 0.2144, 0.2553], ["O", "2c", 0.2766, 0.2126, 0.7536], ["O", "2c", 0.7098, 0.2891, 0.3228], ["O", "2c", 0.7767, 0.2862, 0.823]], "relaxed_in": "r²SCAN", "starting_structure": "a calculated one from the Open Quantum Materials Database"}, "ground_state": {"method": "r²SCAN", "program": "our DFT code", "energy_above_hull_meV_per_atom": 75, "magnetic_order": "ferrimagnetic"}, "notes_on_the_results": {"notes": ["The remaining notes are on the crystal's structure and ground state.", "Its opposed Gd moments are equal, as in an antiferromagnet, and it counts as ferrimagnetic only because no symmetry relates their sites."]}, "run_times": {"this_property": ["Our DFT code, r²SCAN single point with density of states (19 atoms, 100 k-points, 968-point k-mesh for the density of states, spin-polarised): 2.7 min on 16 vCPUs (AMD EPYC)."]}}